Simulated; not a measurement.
{"formula": "Y3GaS", "space_group": "Cmcm", "property": "surface energy and work function", "of": {"face": "(0 0 1)", "termination": "half a plane of YGa, with Y at 1.86 Å beneath it as cut"}, "method": {"name": "r²SCAN+rVV10 on a slab", "program": "dft", "known_error": "In our r²SCAN tests on four faces of Fe and Ni, work functions were 0.25 to 1.0 eV too low, and Fe's mean surface energy matched measurement; other magnets' are untested."}, "notes": ["The slab was started in the crystal's magnetic order, and no other was tried at the face.", "The surface stress is rough: in our test on one face of a metal, it went from 0.8 to 1.9 N/m with the mesh and the thickness.", "The cut leaves half of one plane on each side, and a face that ends in a whole plane can have very different values.", "The cut breaks 12.1 Y–Ga (3.05 to 3.41 Å) and 4.0 Y–S (2.66 Å) bonds per nm², for the two new faces together.", "The slab is bare and stoichiometric. A learned potential (PET-OMat) chose its cut and starting positions, from which r²SCAN+rVV10 relaxed it. A reconstruction may have been missed, and no other thickness was tried."], "caution": "The crystal's structure or ground state is in some doubt; see the notes after the results.", "values": {"surface_energy_J_per_m2": 1.29, "work_function_eV": 3.36, "tensile_surface_stress_averaged_over_directions_N_per_m": 0.4, "outer_atoms_move_out_from_slab_middle_A": {"Y": -0.07, "Ga": -0.52}}, "structure": {"cell": {"a": 3.901, "b": 12.74, "c": 9.992}, "sites": [["Y", "4c", 0, 0.0711, 0.25], ["Y", "8f", 0, 0.3589, 0.0641], ["Ga", "4c", 0, 0.7467, 0.25], ["S", "4a", 0, 0, 0]], "relaxed_in": "r²SCAN+rVV10", "starting_structure": "a guess, made by putting other elements into another crystal's structure, and relaxing or resizing it with learned potentials", "slab": {"atoms": 40, "thickness_A": 20.0, "surface_cell": {"a": 3.9, "b": 12.74, "gamma": 90.0}}}, "ground_state": {"method": "r²SCAN+rVV10", "program": "dft", "energy_above_hull_meV_per_atom": 9, "magnetic_order": "ferromagnetic"}, "notes_on_the_results": {"notes": ["Another cut of this face gives 1.26 J/m², as the mean of its two sides.", "The remaining notes are on the crystal's structure and ground state.", "DFT often gives a metal weak moments that the real one lacks, so this one's may not be real."]}, "run_times": {"this_property": ["The learned potential PET-OMat, first guess at the structure, which DFT may not use (10 atoms): 14 s on 4 vCPUs (AMD EPYC).", "The learned potential PET-OMat, screening and relaxations of candidate slabs, 3 runs (at most 96 atoms): from 31 s (1 face) to 3.1 min (13 faces) on 16 vCPUs (AMD EPYC), summing to 4.2 min.", "r²SCAN+rVV10 relaxation in a fixed cell, 4 runs (spin-polarised, cell with vacuum): from 2.7 min (40 atoms, 30 k-points, 4 steps) to 5.3 min (40 atoms, 20 k-points, 6 steps) on 16 vCPUs, summing to 17 min.", "r²SCAN+rVV10 single point, 8 runs (spin-polarised): from 57 s (10 atoms, 1,372 k-points) to 5.4 min (60 atoms, 30 k-points, cell with vacuum) on 16 vCPUs, summing to 27 min.", "Together these used 13 vCPU-hours.", "These runs were for 4 cuts of its faces together."]}}